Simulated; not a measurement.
{"property": "segregation of a dopant, solute or vacancy to a planar fault", "host": "Pt", "host_structure": "fcc", "fault": "intrinsic stacking fault on (1 1 1)", "guest": "In on a site of Pt", "series": ["Guests on sites of Pt at the intrinsic stacking fault on (1 1 1) in fcc Pt"], "definition": "A segregation energy is that of the cell with the guest at a site, less that with it at the reference, 12.6 Å from the fault's middle. A negative one means that the fault binds the guest.", "method": "r²SCAN, with plane waves and PAW, in a fixed periodic cell of 132 sites, in which the faults lie 25 Å apart and the guest 9.7 Å from its images. The learned potential PET-MAD, which knows no charge, relaxed 15 starts, with the guest or its neighbours pushed off each site. r²SCAN relaxed every atom, from each ideal site, keeping each start's symmetry. The plane waves faded out smoothly about a cutoff of 570 eV, with Gaussian smearing of 0.2 eV, and energies are taken to zero width. It was relaxed on 4×4×1 k-points, and its energy is on 7×7×2. The DFT code's search for lower electronic states ran on each final structure, on the coarser mesh, and included magnetic ones. PBEsol and RPBE repeated the main sites as single points on r²SCAN's structures, at 330 and 330 eV. The structures were scaled by 0.994 for PBEsol and 1.013 for RPBE, which brings the pure host to that functional's own volume. There is no spin–orbit coupling, and no vibration or temperature. Neighbours are listed out to 3.40 Å, or to 1.22 times the nearest one's distance if that is more.", "known_errors": "No segregation energy has been checked directly. The changes that they imply in an intrinsic fault's energy missed their check against four measured alloys of Cu and Ag, with 5 to 10% of solute: all fell, as measured, but the median error was 75% (8 mJ/m²), and the three of Cu fell too far. Wider or longer cells, or denser k-meshes, moved the energies of ten substitutional solutes in nonmagnetic elemental metals by 0.005 eV (5%) on average, and at most by 0.02. Larger cells weren't tried in compounds. A search with three times the starts and no symmetry changed one of 13 cases drawn at random, none of them an interstitial, by over 0.01 eV. That was Ni in TiN, by 0.06, which can leave its site in several directions. A metal's expansion is an estimate, corrected by the finer mesh's stress and a guessed stiffness, and can differ by 0.05 Å from its relaxed structure's.", "segregation_energy_on_the_site_nearest_the_fault's_middle_eV": {"r2SCAN": -0.123, "PBEsol": -0.133, "RPBE": -0.122}, "agreement": "The methods agree on the sign. They span 0.011, or 9% of their mean size.", "sites": [{"height_ang": -1.17, "segregation_energy_eV": {"r2SCAN": -0.123, "PBEsol": -0.133, "RPBE": -0.122}, "r2SCAN": {"without_the_guest": {"stacking": "hexagonal", "neighbours_ang": "6 Pt at 2.787, 3 Pt at 2.806, 3 Pt at 2.832", "bader_charge_e": -0.01}, "neighbours_ang": "6 Pt at 2.802, 3 Pt at 2.823, 3 Pt at 2.837", "move_off_the_site_ang": 0.05, "bader_charge_e": 1.15, "segregation_on_the_coarser_mesh_eV": -0.102}}, {"height_ang": -3.46, "segregation_energy_eV": {"r2SCAN": -0.091, "PBEsol": -0.086, "RPBE": -0.08}, "r2SCAN": {"without_the_guest": {"stacking": "cubic", "neighbours_ang": "3 Pt at 2.781, 6 Pt at 2.787, 3 Pt at 2.806", "bader_charge_e": 0.01}, "neighbours_ang": "6 Pt at 2.795, 3 Pt at 2.801, 3 Pt at 2.822", "move_off_the_site_ang": 0.05, "bader_charge_e": 1.17, "segregation_on_the_coarser_mesh_eV": -0.089}}, {"height_ang": -5.73, "segregation_energy_eV": {"r2SCAN": -0.003}, "r2SCAN": {"without_the_guest": {"stacking": "cubic", "neighbours_ang": "6 Pt at 2.783, 6 Pt at 2.787", "bader_charge_e": 0.0}, "neighbours_ang": "12 Pt at 2.794", "move_off_the_site_ang": 0.0, "bader_charge_e": 1.18, "segregation_on_the_coarser_mesh_eV": -0.021}}, {"height_ang": -10.28, "segregation_energy_eV": {"r2SCAN": 0.003}, "r2SCAN": {"without_the_guest": {"stacking": "cubic", "neighbours_ang": "12 Pt at 2.787", "bader_charge_e": 0.0}, "neighbours_ang": "6 Pt at 2.795, 6 Pt at 2.800", "move_off_the_site_ang": 0.0, "bader_charge_e": 1.17, "segregation_on_the_coarser_mesh_eV": -0.001}}, {"height_ang": -12.56, "role": "the reference", "stands_at_eV": 0.0, "r2SCAN": {"without_the_guest": {"stacking": "cubic", "neighbours_ang": "12 Pt at 2.787", "bader_charge_e": 0.0}, "neighbours_ang": "6 Pt at 2.795, 6 Pt at 2.801", "move_off_the_site_ang": 0.0, "bader_charge_e": 1.17}}], "change_in_the_fault's_energy_for_each_percent_of_those_sites_mJ_per_m2": {"about": "It's an estimate for dilute guests spread at random, with no segregation. One part sums the energies on the 6 atomic planes of Pt nearest the fault, and is uncertain by about 0.7, from the reference alone. The other is from the fault's own stress, as each per cent changes the lattice by +0.074%, taken as alike along all axes.", "r2SCAN": -7.3, "its_parts": {"from_the_sites": -10.3, "from_the_lattice": 3.0}}, "relaxation_volume_at_the_reference_from_the_cell's_pressure_r2SCAN_ang3": 3.4, "clean_fault_r2SCAN": {"energy_mJ_per_m2": 336, "expansion_along_the_normal_ang": 0.08, "volume_for_each_site_ang3": 15.36}, "perfect_crystal_r2SCAN": {"space_group": "Fm-3m (225)", "unstrained_cell_to_which_the_indices_refer": {"a_ang": 3.942, "b_ang": 3.942, "c_ang": 3.942, "alpha": 90.0, "beta": 90.0, "gamma": 90.0}, "bulk_modulus_at_fixed_shape_and_sites_GPa": 271}, "structures_r2SCAN": {"about": "The atoms are those nearest the guest, in Å from it, with z along the fault's normal.", "cell_ang": [[8.361, -4.827, 0.0], [0.0, 9.655, 0.0], [0.0, 0.0, 25.116]], "at_a_height_of_-1.17_ang": ["In 0.000 0.000 0.000", "Pt 1.396 2.429 -0.046", "Pt 2.801 -0.005 -0.046", "Pt -1.405 -2.423 -0.046", "Pt 1.405 -2.423 -0.046", "Pt -2.801 -0.005 -0.046", "Pt -1.396 2.429 -0.046", "Pt 1.422 0.821 2.296", "Pt 0.000 -1.642 2.296", "Pt -1.422 0.821 2.296", "Pt 1.395 0.805 -2.335", "Pt 0.000 -1.610 -2.335", "Pt -1.395 0.805 -2.335", "Pt -2.781 -1.606 2.285", "Pt 2.781 -1.606 2.285", "Pt 0.000 3.211 2.285", "Pt -2.795 -1.614 -2.350", "Pt 2.795 -1.614 -2.350", "Pt 0.000 3.228 -2.350", "Pt 0.000 0.000 4.580", "Pt 4.175 2.410 -0.055", "Pt 0.000 -4.821 -0.055", "Pt -4.175 2.410 -0.055", "Pt 1.395 -4.034 2.283", "Pt -2.796 3.225 2.283", "Pt 2.780 3.215 -2.357", "Pt 4.175 0.800 -2.357", "Pt -1.395 -4.015 -2.357", "Pt 1.395 -4.015 -2.357", "Pt -4.175 0.800 -2.357"], "at_the_reference": ["In 0.000 0.000 0.000", "Pt 1.397 2.420 0.000", "Pt 2.795 0.000 0.000", "Pt -1.397 -2.420 0.000", "Pt 1.397 -2.420 0.000", "Pt -2.795 0.000 0.000", "Pt -1.397 2.420 0.000", "Pt 1.399 0.808 -2.288", "Pt -1.399 -0.808 2.288", "Pt 1.399 -0.808 2.288", "Pt 0.000 -1.616 -2.288", "Pt 0.000 1.616 2.288", "Pt -1.399 0.808 -2.288", "Pt 2.794 1.613 2.280", "Pt -2.794 -1.613 -2.280", "Pt 0.000 -3.227 2.280", "Pt 2.794 -1.613 -2.280", "Pt -2.794 1.613 2.280", "Pt 0.000 3.227 -2.280", "Pt -4.177 -0.800 2.281", "Pt 2.781 3.217 -2.281", "Pt -2.781 -3.217 2.281", "Pt 4.177 0.800 -2.281", "Pt -1.396 -4.017 -2.281", "Pt 2.781 -3.217 2.281", "Pt 1.396 -4.017 -2.281", "Pt 4.177 -0.800 2.281", "Pt -4.177 0.800 -2.281", "Pt -1.396 4.017 2.281", "Pt -2.781 3.217 -2.281"]}, "run_times": ["r²SCAN relaxation of the perfect crystal, in the DFT code (1 atoms): 16 s on 8 vCPUs (AMD EPYC).", "r²SCAN relaxation of a fault, with single points of it and of the perfect crystal, in the DFT code (11 atoms): 445 s on 16 vCPUs (AMD EPYC).", "a search of a guest's sites and forms on the learned potential PET-MAD (132 atoms): 148 s on 16 vCPUs (Intel Xeon).", "r²SCAN runs of the wide cell without a guest, in the DFT code, 2 runs (132 atoms): 110 to 540 s each on 16 vCPUs (AMD EPYC, Intel Xeon 6975P-C).", "r²SCAN relaxation and single point of a guest at one site, in the DFT code, 5 runs (132 atoms): 1,894 to 3,889 s each on 16 vCPUs (AMD EPYC, AMD EPYC 9755, Intel Xeon).", "PBEsol search for the perfect crystal's volume, in the DFT code (1 atoms): 5 s on 8 vCPUs (AMD EPYC).", "PBEsol single points on r²SCAN's structures, in the DFT code, 3 runs (132 atoms): 370 to 859 s each on 16 vCPUs (AMD EPYC, AMD EPYC 9755, Intel Xeon 6975P-C).", "RPBE search for the perfect crystal's volume, in the DFT code (1 atoms): 5 s on 8 vCPUs (AMD EPYC).", "RPBE single points on r²SCAN's structures, in the DFT code, 3 runs (132 atoms): 523 to 1,078 s each on 16 vCPUs (AMD EPYC 9755, Intel Xeon)."]}